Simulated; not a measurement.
{"formula": "CrIrBr6", "space_group": "C2", "property": "effective masses", "method": {"name": "r²SCAN+U+rVV10 without spin–orbit coupling or phonons, as the bare bands' conductivity masses, averaged over each edge's carriers at 300 K", "program": "The DFT code and BoltzTraP2 26.3.1"}, "notes": ["The layers lie in the ab plane.", "A carrier's mass is the harmonic mean over directions.", "The distance to the next band is the least at one k-point, among the states within 0.1 eV of the edge.", "A density-of-states mass is that of one band with both spins which would hold as many carriers.", "Spin–orbit coupling on its heavy atoms can change the masses markedly.", "The moments are held in their order, which a real crystal may have lost at 300 K. Another order, even of nearly the same energy, can halve or double a heavy mass.", "These masses can depend strongly on the U, and with the same U two codes differed by a quarter in one of our tests. Real carriers in such a crystal may hop as small polarons, which are left out.", "Coordinates of k are in the reciprocal axes of the conventional cell.", "The remaining notes are on the crystal's structure and ground state.", "In our tests on five chlorides and bromides, the gap in r²SCAN with a U was up to 1.5 eV too narrow.", "r²SCAN+U+rVV10 can choose the wrong magnetic order, or give one to a crystal that really has none."], "caution": "Some of these results are doubtful; see the notes after them.", "values": {"electron_mass_mₑ": 3.3, "electron_masses_by_direction_mₑ": {"at 5° from [101]": 1.4, "along b": 6.3, "at 6° from [10−1]": 20}, "electron_mass_within_layers_mₑ": 5.3, "electron_density_of_states_mass_mₑ": 3.8, "effective_density_of_conduction_states_at_300_K_per_cm3": 1.9e+20, "conduction_bottom_at": "zone-boundary point k = (0, 1, 0.5)", "distance_to_the_next_conduction_band_of_its_spin_eV": 0.06, "distance_to_the_conduction_bottom_of_the_other_spin_eV": 0.77, "hole_mass_mₑ": 2.4, "hole_masses_by_direction_mₑ": {"at 7° from c": 1.8, "along b": 2.7, "at 7° from the normal to the bc plane": 3.0}, "hole_mass_within_layers_mₑ": 2.7, "hole_density_of_states_mass_mₑ": 1.9, "effective_density_of_valence_states_at_300_K_per_cm3": 6.4e+19, "valence_top_at": "zone-boundary point k = (0, 1, 0)", "distance_to_the_next_valence_band_of_its_spin_eV": 0.25, "distance_to_the_valence_top_of_the_other_spin_eV": 0.03}, "structure": {"cell": {"a": 6.315, "b": 10.933, "c": 6.427, "beta": 108.22}, "sites": [["Cr", "2a", 0, 0, 0], ["Ir", "2a", 0, 0.6668, 0], ["Br", "4c", 0.2245, 0.8321, 0.2354], ["Br", "4c", 0.2496, 0.6594, 0.767], ["Br", "4c", 0.2534, 0.0085, 0.7669]], "relaxed_in": "r²SCAN+U+rVV10 (U = 1 eV on Cr)", "starting_structure": "a calculated one from the Open Quantum Materials Database"}, "ground_state": {"method": "r²SCAN+U+rVV10", "program": "dft", "energy_above_hull_meV_per_atom": 7, "magnetic_order": "ferromagnetic", "kind_of_order_is_decided_in_this_method": false}, "notes_on_the_results": {"notes": ["The gap of these bands, 1.31 eV, is well under HSE06's, 2.34, but HSE06 can overstate the gaps of such compounds, so either may be the nearer.", "The remaining notes are on the crystal's structure and ground state.", "The magnetic order is undecided, since the lowest states are too close to rank with confidence.", "The gap depends on the order: in r²SCAN+U+rVV10 and on the same k-points, another state, with opposed spins and no net moment, has a gap that is 0.14 eV wider."], "on_the_method": {"known_error": "We have no test on magnets or on bands as narrow as its electrons', whose masses depend strongly on the functional and the U, and whose real carriers often hop as small polarons."}}, "run_times": {"this_property": ["r²SCAN+U+rVV10 single point with band energies, 6 runs (8 atoms, 192 k-points, spin-polarised): from 14 s (bands at 84 k-points) to 47 s (bands at 297 k-points) on 16 vCPUs, summing to 2.8 min.", "BoltzTraP2, band interpolation and Boltzmann transport (8 atoms, 8 bands, 598 irreducible k-points): 9 s on 4 vCPUs (Intel Xeon).", "Together these used 45 vCPU-minutes."]}}